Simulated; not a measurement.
{"step": "Zr(N(CH3)2)3(Cp)* → Zr(cyclo[CCHCHCHCH])(N(CH3)2)3* + H*", "abbreviations": {"Cp": "cyclopentadienyl, C5H5"}, "face": "D0₂₃-ZrAl₃(110)", "about": "Part of a network of reactions for the thermal atomic layer deposition of ZrAl3 on itself. The slab was cut from the crystal at rev-vdW-DF2's lattice (a = 4.007, c = 17.296 Å), and is 8.6 Å thick, with its lowest 57% of atoms held and Al outermost. In rev-vdW-DF2 it had the lowest surface energy of 26 endings of 5 low-index faces that aren't polar, each in its smallest cell, at chemical potentials midway between those of the film's equilibria with its two neighbouring solids. In rev-vdW-DF2's tests of this slab with Cl, CO and an adatom, a finer k-mesh than the energies' moved an energy of adsorption by up to 0.03 eV (1.9%), a wider cell (where the site was the same) by 0.01 eV (0.7%), and more held layers by 0.05 eV (3.6%), where the percentages are of those energies' mean size. The film is taken to be this form of the crystal, though it may grow in another, or be amorphous.", "method": "Plane-wave PAW DFT in our DFT code. rev-vdW-DF2 made the structures and vibrations, from starts that learned potentials proposed, and r²SCAN+rVV10, optB88-vdW and RPBE are single points on those structures. optB88-vdW is close kin to rev-vdW-DF2, so their agreement shows little, and RPBE has no dispersion, so it binds large fragments too weakly. A star marks what is adsorbed. Each fragment is alone in its cell on a clean face, where a film that grows is crowded and rough. Energies are electronic, with no zero-point energy unless they say so. The slab is Al110Zr30, with its lowest 80 atoms held, in a cell of 2.45 nm² by 27.5 Å, with a dipole correction. Its k-mesh is 2×2 shifted for structures and 2×2 shifted for energies, which are extrapolated from a Gaussian smearing of 0.2 eV. Each energy had a search for lower electronic states. rev-vdW-DF2's also tested for a magnet, and the other methods have spin only where it found one. Wavenumbers are with the slab held still, so by the reduced mass the stretch of a bond to one of its atoms is too low, by up to about half where that atom is much the lighter. Reactants and products are each at their lowest found, and apart, from runs that aren't among those timed here. For a metal complex that any cycle doses, a whole silane, H2, O2, O3 and N2O, that is only among the forms in which it lands from the gas. Free molecules and solids were relaxed in rev-vdW-DF2 too, in cells and meshes of their own, and each method has one cutoff for them and the slab. Atoms count as bonded within 1.22 times the sum of their covalent radii plus 0.1 Å, and hollows of different stacking aren't told apart.", "search": "The learned potential PET-MAD began 18 scans and 40 guesses with the bonds half made, and refined the lowest, which it also tried at 24 other places. Another learned potential climbed from 32 copies of the lowest tops. DFT tried 3 of the lowest paths, and a lower one may exist. Moves between sites and conformers are taken to be faster than the step. One calculator jumped between all these structures, which is the likely cause of any warning on its trajectory's energy.", "known_errors": ["Against 15 barriers of small molecules on Ru, Rh, Ir and NiAl, derived from measurements (three are those of functionals that match molecular beams, one of them RPBE), the mean absolute error was 0.41 eV (46% of the mean size) in rev-vdW-DF2, 0.50 (55%) in r²SCAN+rVV10, 0.35 (39%) in optB88-vdW and 0.16 (18%) in RPBE. On average rev-vdW-DF2 put the 7 from the gas 0.56 eV (77%) too low, the 5 splittings on the surface 0.29 eV (31%) too low and the 3 recombinations 0.28 eV (22%) too high. In rev-vdW-DF2, 29 differences between them of over 0.2 eV (0.87 on average) were 58% off, and 86% had the right sign. So rev-vdW-DF2 missed our pass mark (0.2 eV and 25%, with differences under 50% off and 85% right in sign). RPBE met it. Trends between faces are barely tested. No measured case had a halogen, a precursor or a large ligand, or was on Mo or a silicide.", "In all 26 whole reactions that were checked against tabulated enthalpies (of metal halides, carbonyls and RuO₄), all four methods put the way from the gaseous precursor to the film too far uphill, by a mean 1.6 to 1.9 eV a molecule (47% to 57% of the mean size). Their spread doesn't show this error, and how it's shared among the steps is unknown.", "A random 162 steps were searched again on PET-MAD alone, about three times as hard and from another seed. In rev-vdW-DF2 its top was over 0.1 eV lower (about 14% of a typical barrier) in 24, and that much higher in 11. Only 10 of the lower ones were converged saddles that lead to the products, and those were at most 0.5 eV lower.", "As a test of the program alone, VASP made r²SCAN+rVV10 single points on the same structures for 1099 steps of smaller fragments without spin. Its barriers differed from our DFT code's by a mean 0.004 eV (0.6% of their mean size), and by at most 0.03."], "outcome": "The top is a saddle that was converged on DFT's forces, with a negative curvature along its mode. DFT relaxations from its two sides gave the structures before and after it. Those could stop at 0.05 eV/Å, so either may be a shelf and no true minimum.", "top_above_the_reactants_eV": {"rev-vdW-DF2": 1.08, "r²SCAN+rVV10": 1.18, "optB88-vdW": 1.09, "RPBE": 0.83, "range": "0.35 eV, 33% of their mean size (0.10 eV without RPBE)"}, "top_above_the_free_molecule_eV": {"rev-vdW-DF2": -0.55, "r²SCAN+rVV10": -0.66, "optB88-vdW": -0.65, "RPBE": 1.27, "range": "1.93 eV, 247% of their mean size (0.11 eV without RPBE)", "signs": "differ, but only by RPBE's"}, "reaction_energy_eV": {"rev-vdW-DF2": -0.5, "r²SCAN+rVV10": -0.48, "optB88-vdW": -0.49, "RPBE": -0.34, "range": "0.16 eV, 35% of their mean size (0.02 eV without RPBE)", "signs": "agree"}, "rates": {"about": "By transition-state theory, at kT/h over the highest in free energy of the top and the two sides, with no tunnelling, diffusion or count of equivalent paths. Where two fragments meet, a constant is per site, and is to be multiplied by both coverages. The adsorbate's atoms vibrate harmonically on a rigid slab, with imaginary modes and those under 50 cm⁻¹ raised to that, which understates the entropy of what is loosely bound.", "°C": [200, 300, 400], "forward": {"rev-vdW-DF2_zero_point_change_to_the_top_eV": -0.21, "rev-vdW-DF2_prefactor_over_the_top_at_300_°C_per_s": "1.7e+13", "log10_rate_constant_per_s": {"rev-vdW-DF2": [3.8, 5.5, 6.7], "r²SCAN+rVV10": [2.8, 4.7, 6.0], "optB88-vdW": [3.8, 5.5, 6.7], "RPBE": [6.5, 7.8, 8.7], "range": [3.7, 3.1, 2.7], "range_without_RPBE": [1.0, 0.8, 0.7]}}, "backward": {"rev-vdW-DF2_zero_point_change_to_the_top_eV": -0.02, "rev-vdW-DF2_prefactor_over_the_top_at_300_°C_per_s": "1.6e+13", "log10_rate_constant_per_s": {"rev-vdW-DF2": [-3.4, -0.5, 1.6], "r²SCAN+rVV10": [-4.2, -1.2, 1.0], "optB88-vdW": [-3.4, -0.5, 1.6], "RPBE": [1.0, 3.2, 4.7], "range": [5.2, 4.4, 3.7], "range_without_RPBE": [0.8, 0.7, 0.6]}}, "from_the_gas": {"about": "Of an ideal gas that is trapped at every collision, and then either leaves or takes this step, on 15 sites a nm².", "collisions_per_site_and_s_at_10_Pa": [4800.0, 4300.0, 4000.0], "log10_chance_per_collision": {"rev-vdW-DF2": [-1.2, -2.3, -3.1], "r²SCAN+rVV10": [-0.4, -1.4, -2.3], "optB88-vdW": [-0.4, -1.5, -2.4], "RPBE": [-20.6, -18.3, -16.7], "range": [20.2, 16.9, 14.4], "range_without_RPBE": [0.8, 0.9, 0.8]}}}, "in_rev-vdW-DF2": {"apart": {"Zr(N(CH3)2)3(Cp)*": "Zr to 2 Al; N to 1 Al (×2)", "Zr(cyclo[CCHCHCHCH])(N(CH3)2)3*": "Zr to 3 Al and 1 Zr; N to 1 Al (×2); C to 1 Al (×2)", "H*": "H to 2 Al"}, "along_the_path": {"before": {"eV_against_the_top_on_the_structures_mesh": -0.73, "parting_C35–H36_Å": 1.09, "bonded": "N to 1 Al"}, "top": {"eV_against_the_top_on_the_structures_mesh": 0.0, "parting_C35–H36_Å": 1.31, "bonded": "N to 1 Al; C to 1 Al; H to 2 Al"}, "after": {"eV_against_the_top_on_the_structures_mesh": -0.71, "parting_C35–H36_Å": 2.33, "bonded": "N to 1 Al; C to 1 Al; H to 2 Al"}}, "at_the_top": {"bonds_to_the_slab_Å": {"N24–Al(s)": [2.03], "C35–Al(s)": [2.14], "H36–Al(s)": [1.92, 2.0]}, "own_bonds_Å": {"Zr1–C2": 2.81, "Zr1–N6": 2.04, "C2–N6": 1.45, "N6–C7": 1.45, "Zr1–N15": 2.08, "C11–N15": 1.45, "N15–C16": 1.45, "Zr1–N24": 2.35, "C20–N24": 1.48, "N24–C25": 1.49, "Zr1–C29": 2.55, "Zr1–C31": 2.54, "C29–C31": 1.42, "Zr1–C33": 2.5, "C31–C33": 1.42, "Zr1–C35": 2.51, "C33–C35": 1.45, "C35–H36": 1.31, "Zr1–C37": 2.51, "C29–C37": 1.41, "C35–C37": 1.45}, "bader_charge_e": -0.98, "bader_charges_e": {"Zr1": 2.15, "C2": 0.31, "N6": -1.14, "C7": 0.35, "C11": 0.34, "N15": -1.14, "C16": 0.35, "C20": 0.26, "N24": -1.35, "C25": 0.27, "C29": -0.13, "C31": -0.13, "C33": -0.18, "C35": -0.62, "C37": -0.15}, "work_function_eV": {"clean": 4.21, "with_it": 3.45}, "largest_move_of_a_slab_atom_Å": 0.21, "wavenumbers_cm-1": "638i 34 38 45 52 59 70 88 98 121 134 149 167 178 180 187 202 209 218 226 237 240 260 269 284 287 301 304 316 326 340 351 383 440 474 517 525 580 602 749 783 816 834 835 867 879 889 921 940 942 1004 1024 1032 1036 1040 1045 1060 1062 1062 1075 1095 1110 1110 1121 1128 1150 1171 1188 1224 1231 1276 1355 1368 1375 1384 1387 1399 1400 1406 1408 1413 1419 1423 1427 1431 1435 1439 1440 1443 1450 1454 1460 2793 2831 2834 2848 2854 2877 2878 2882 2886 2892 2922 2938 2940 2987 2996 3013 3035 3041 3104 3115 3124 3141", "structure_Å": "Zr1 0.00 0.00 3.38; C2 -2.53 -1.20 3.14; H3 -3.20 -1.55 3.95; H4 -2.59 -0.09 3.15; H5 -2.98 -1.53 2.18; N6 -1.17 -1.67 3.30; C7 -1.12 -3.11 3.33; H8 -1.51 -3.54 2.38; H9 -0.09 -3.47 3.47; H10 -1.74 -3.51 4.15; C11 0.18 1.76 5.96; H12 0.99 2.18 5.35; H13 0.64 1.36 6.89; H14 -0.48 2.59 6.26; N15 -0.56 0.73 5.25; C16 -1.53 0.12 6.14; H17 -2.07 -0.70 5.66; H18 -2.28 0.87 6.49; H19 -1.04 -0.29 7.05; C20 -1.97 2.38 2.72; H21 -1.99 2.42 3.82; H22 -2.20 3.40 2.34; H23 -2.78 1.71 2.37; N24 -0.65 1.93 2.22; C25 0.31 3.03 2.54; H26 0.37 3.20 3.63; H27 1.30 2.80 2.14; H28 -0.03 3.97 2.08; C29 1.85 -1.59 4.12; H30 1.61 -2.39 4.82; C31 2.27 -0.28 4.48; H32 2.42 0.08 5.50; C33 2.45 0.47 3.30; H34 2.80 1.50 3.24; C35 2.15 -0.37 2.15; H36 3.11 -0.55 1.27; C37 1.77 -1.65 2.71; H38 1.49 -2.51 2.12; Al(s) -0.61 1.65 0.21; Al(s) 1.75 0.17 0.12; Al(s) 4.36 -1.38 -0.05"}}, "notes": ["Zr(N(CH3)2)3(Cp)* is taken as it lands from the gas, with no full bond from its Zr to the slab. A form with one may be much lower, and may be the one in which it lands on another face.", "Whatever has over nine atoms other than H is in a wider cell than the rest. Each energy is taken against its own cell's clean slab.", "In RPBE the reactant lies above the free molecule at this structure, so that method's rates here mean little."], "run_times": ["a search for a fragment's poses with the learned potential PET-MAD (178 atoms): 3,676 s on 16 vCPUs (Intel Xeon).", "a search for a step's saddles with the learned potential PET-MAD (178 atoms): 4,287 s on 16 vCPUs (AMD EPYC).", "rev-vdW-DF2 search for a saddle and its ends in our DFT code, with the learned potential PET-MAD choosing the steps, 2 runs (178 atoms): 1,395 to 3,275 s each on 16 vCPUs (AMD EPYC).", "rev-vdW-DF2 relaxation of a slab in our DFT code (140 atoms): 65 s on 16 vCPUs (AMD EPYC).", "rev-vdW-DF2 single point on a slab in our DFT code, with a search for lower electronic states, 3 runs (140 to 178 atoms): 54 to 721 s each on 16 vCPUs (AMD EPYC, Intel Xeon).", "r²SCAN+rVV10 single point on a slab in our DFT code, with a search for lower electronic states, 2 runs (140 to 178 atoms): 141 to 318 s each on 16 vCPUs (AMD EPYC, Intel Xeon).", "optB88-vdW single point on a slab in our DFT code, with a search for lower electronic states, 2 runs (140 to 178 atoms): 76 to 87 s each on 16 vCPUs (AMD EPYC, Intel Xeon).", "RPBE single point on a slab in our DFT code, with a search for lower electronic states, 2 runs (140 to 178 atoms): 33 to 78 s each on 16 vCPUs (AMD EPYC).", "searches for saddles and their ends with a learned potential, and not DFT (178 atoms): 30 s on one shared H100.", "rev-vdW-DF2 force constants of an adsorbate by finite differences in our DFT code, 7 runs (178 atoms): 1,069 to 2,179 s each on 16 vCPUs (AMD EPYC, Intel Xeon)."]}